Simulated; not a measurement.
{"material": "amorphous SiO₂/largely crystalline HfO₂ with an oxide layer of Al", "family": "dipole layers between amorphous silica and largely crystalline hafnia", "design": {"dopant": "Al", "codopant": null, "share": 50}, "added_cations_1e14_per_cm2": {"Al": 7.26}, "method": "Learned potentials made this structure. NEP89 quenched the two films, and PET-MAD relaxed them, and then, with every mass set to 25 u, melted the middle of the stack at 5000 K, held it at 3200 K for 4.5 ps, cooled it to 1400 K in 9 ps and then to 100 K, and relaxed it. r²SCAN at 500 eV (PAW, Γ point, dipole correction) then relaxed it for up to 12 steps, towards 0.12 eV/Å. Atoms tagged 0 stayed where the potentials put them, and those tagged 2 moved as one body. The undoped stacks' and crystalline oxides' values were calculated beforehand in the DFT code, with the same PAW files. A threshold shift is the vacuum step of a blank, which is the same stack with a layer of HfO₂, less this stack's.", "check_against_measurements": "This method missed its check: for six elements, differences between mean shifts were 0.32 V off, where 0.25 was allowed and predicting no change gives 0.44. That supports a large change's direction, and not its size. The other quantities are unchecked. Measured with Al alone, in other stacks: +40 mV for each 10¹⁴/cm² (Suarez-Segovia et al., IEEE Electron Device Letters), and +0.12 V for 0.56 nm of its oxide (Zheng et al., IEEE Transactions on Electron Devices, 2022).", "limits": "There is no silicon channel, gate metal or fixed charge, and the layer was put at the interface by hand. The potentials have no explicit long-range electrostatics. PET-MAD's energies favour large dipoles more than r²SCAN's do, so it probably exaggerates differences between layers. The slab's free faces can set its gap. The melt's height is fixed by an assumed volume for each oxide, which the added thickness mostly repeats.", "note": "This is one small glass. Its step scatters from glass to glass by 0.6 to 1.2 V, depending on the layer, so only the mean of many is a prediction. A state's shares are as the DFT code divides it among the atoms, and another division would give other shares.", "zero_of_the_shifts": "The blank only adds HfO₂ to HfO₂, which should shift nothing, yet its vacuum step lies 0.26 ± 0.05 V from that of the stack with no layer, for an unknown cause. So the zero of these shifts is unsure by about that much, and those from the blank were mostly more negative than the measured ones.", "threshold_shift_of_all_cells_V": {"mean": 0.183, "standard_error": 0.08, "cells": 128, "mean_from_the_stack_with_no_layer": 0.448}, "r2SCAN": {"vacuum_step_hafnia_less_silica_eV": -0.726, "slab_gap_eV": 4.186, "highest_filled_state_shares": {"O": 0.95, "Si": 0.0, "Hf": 0.05, "Al": 0.0}, "lowest_empty_state_shares": {"O": 0.42, "Si": 0.0, "Hf": 0.57, "Al": 0.0}, "threshold_shift_V": -0.919, "largest_force_left_eV_per_angstrom": 0.083, "dopants": {"Al": {"effective_coordination_number": 4.11, "oxygen_bond_angstrom": 1.789, "share_of_its_oxygens_on_Si": 0.22, "share_of_its_oxygens_on_Hf": 0.7}}, "Si_O_Si_bridges": 44, "oxygens_on_one_Si": 8, "O_O_bonds": 0}, "structure_from_the_learned_potentials": {"cell_angstrom": [10.5, 10.5, 29.0], "elements": "O O O O O O Si Si Si O O O Si O Si Si Si Si O O O O O Si O O O Si O O Si O O O Si O O O Si O O Si O O O O O Si Si O Si O O O O O Si O O Si O Si O Si Si Si O O Si O O O O Hf Hf O Hf Hf O O Hf O O O Hf O O O O O O O Hf O Hf O O O O O Hf Hf O O O Hf Hf Hf O Hf O Hf O O O Hf O Hf O O O O O Hf O O O O O Hf O O Hf O Hf O O O Hf O O Hf Hf O O Al O Al O O Al O Al Al Al O O O O O O Al O Al", "tags": "11001100000011010001100001110101101101101100000100001011100001010101011112222112122221212122212121222122211211112112121221211112221211111111221211111111111111111111", "positions_angstrom": [[2.496, 2.547, 11.469], [3.389, 5.449, 10.883], [2.245, 6.961, 6.22], [9.739, 0.756, 5.434], [0.591, 0.966, 11.347], [6.629, 0.625, 10.715], [4.377, 3.445, 7.002], [8.325, 4.834, 6.782], [2.793, 5.748, 7.149], [3.972, 4.904, 6.37], [1.731, 2.239, 9.072], [9.006, 8.667, 5.762], [6.084, 8.745, 14.114], [3.045, 7.033, 12.965], [6.05, 4.673, 9.01], [9.139, 8.669, 13.701], [5.438, 9.182, 6.838], [8.047, 7.608, 6.559], [8.058, 1.578, 7.205], [3.625, 1.256, 13.174], [4.01, 7.968, 10.709], [2.16, 9.079, 7.971], [0.265, 2.458, 7.01], [9.608, 6.411, 8.793], [4.755, 3.789, 8.562], [6.91, 3.614, 9.978], [1.08, 5.578, 12.032], [0.784, 9.858, 11.604], [3.973, 8.956, 6.163], [9.308, 4.641, 12.731], [6.451, 1.424, 7.082], [9.328, 9.664, 15.028], [3.136, 4.398, 13.324], [10.213, 9.863, 7.641], [10.241, 4.926, 11.427], [0.097, 3.492, 10.732], [1.187, 9.284, 5.563], [5.626, 6.077, 9.666], [3.872, 1.59, 11.619], [9.506, 5.06, 7.895], [9.538, 5.924, 10.347], [2.684, 5.569, 12.344], [5.422, 9.258, 8.481], [1.712, 4.614, 7.62], [3.032, 2.526, 6.888], [6.487, 8.022, 6.432], [5.645, 2.652, 6.37], [4.073, 6.541, 9.91], [9.346, 2.083, 6.344], [3.34, 6.514, 8.461], [2.411, 8.58, 6.435], [6.914, 4.845, 7.629], [7.542, 8.759, 13.351], [8.411, 7.38, 8.168], [0.557, 9.299, 10.126], [10.11, 9.331, 12.578], [1.159, 2.29, 10.583], [0.404, 7.352, 8.564], [8.251, 6.157, 5.845], [1.647, 2.975, 7.643], [6.047, 0.08, 6.279], [3.547, 8.392, 12.236], [5.942, 1.275, 8.615], [6.61, 2.311, 10.99], [10.173, 9.781, 6.02], [5.488, 0.085, 9.593], [8.738, 3.546, 5.86], [4.089, 0.393, 10.46], [0.667, 8.96, 8.585], [5.066, 2.623, 11.389], [2.259, 9.414, 12.154], [4.834, 8.973, 13.073], [3.181, 4.963, 16.988], [2.09, 4.403, 22.034], [9.088, 4.396, 22.04], [0.339, 0.261, 21.742], [0.344, 6.986, 23.135], [6.913, 5.511, 18.402], [8.996, 9.676, 19.888], [7.342, 5.512, 21.755], [0.315, 10.401, 19.192], [7.342, 0.262, 21.749], [5.593, 5.842, 23.566], [0.323, 2.983, 21.551], [3.84, 1.733, 23.135], [8.927, 4.125, 19.964], [2.089, 0.593, 23.552], [5.912, 1.822, 19.593], [5.587, 3.031, 23.52], [1.93, 9.418, 19.984], [2.099, 8.286, 23.498], [3.858, 8.235, 21.547], [0.335, 1.734, 23.134], [5.776, 4.878, 16.638], [3.848, 6.988, 23.134], [3.939, 0.396, 17.424], [9.094, 8.283, 23.512], [8.514, 3.469, 14.96], [2.094, 5.846, 23.558], [2.082, 3.033, 23.501], [5.594, 9.648, 22.03], [1.298, 7.36, 19.757], [9.09, 0.588, 23.56], [3.843, 0.262, 21.74], [5.598, 8.284, 23.51], [7.805, 2.39, 19.583], [7.117, 8.717, 19.06], [5.593, 4.397, 22.043], [5.466, 9.748, 19.908], [2.213, 1.655, 17.169], [2.112, 4.225, 19.974], [9.606, 7.002, 17.598], [5.585, 0.588, 23.558], [1.093, 1.4, 15.0], [3.908, 2.867, 18.182], [7.338, 1.734, 23.142], [2.01, 1.365, 19.175], [9.089, 9.647, 22.033], [8.612, 1.124, 16.271], [9.097, 5.841, 23.564], [3.848, 2.984, 21.554], [6.266, 10.013, 15.219], [3.846, 5.51, 21.75], [2.342, 2.661, 13.934], [0.28, 5.771, 18.898], [5.603, 4.726, 19.718], [8.388, 8.616, 17.292], [9.081, 3.031, 23.518], [7.336, 2.981, 21.557], [2.092, 9.652, 22.027], [3.018, 6.756, 19.21], [0.34, 5.509, 21.749], [3.68, 4.942, 18.982], [7.701, 3.405, 17.865], [0.302, 3.591, 19.352], [0.617, 0.301, 17.218], [6.716, 10.341, 17.669], [9.72, 1.742, 19.285], [4.239, 0.912, 19.49], [0.383, 8.385, 18.336], [0.338, 8.234, 21.549], [7.346, 6.988, 23.142], [9.647, 5.304, 14.79], [7.348, 8.232, 21.552], [8.312, 6.774, 19.116], [7.666, 2.639, 16.273], [5.979, 7.229, 18.344], [5.488, 0.491, 16.58], [9.553, 7.163, 14.054], [6.905, 5.147, 13.882], [1.549, 4.712, 16.372], [5.91, 2.186, 16.17], [7.806, 3.807, 13.32], [4.604, 3.5, 16.61], [7.863, 9.951, 16.299], [5.893, 7.458, 15.031], [8.179, 5.936, 16.347], [7.534, 2.494, 12.28], [0.919, 4.177, 14.765], [0.981, 3.339, 17.43], [0.354, 6.025, 16.286], [10.23, 0.59, 15.706], [3.311, 2.688, 15.652], [6.559, 5.905, 15.38]]}, "structure_after_r2SCAN": {"cell_angstrom": [10.5, 10.5, 29.0], "elements": "O O O O O O Si Si Si O O O Si O Si Si Si Si O O O O O Si O O O Si O O Si O O O Si O O O Si O O Si O O O O O Si Si O Si O O O O O Si O O Si O Si O Si Si Si O O Si O O O O Hf Hf O Hf Hf O O Hf O O O Hf O O O O O O O Hf O Hf O O O O O Hf Hf O O O Hf Hf Hf O Hf O Hf O O O Hf O Hf O O O O O Hf O O O O O Hf O O Hf O Hf O O O Hf O O Hf Hf O O Al O Al O O Al O Al Al Al O O O O O O Al O Al", "tags": "11001100000011010001100001110101101101101100000100001011100001010101011112222112122221212122212121222122211211112112121221211112221211111111221211111111111111111111", "positions_angstrom": [[2.582, 2.596, 11.426], [3.372, 5.483, 10.874], [2.245, 6.961, 6.22], [9.739, 0.756, 5.434], [0.648, 1.03, 11.359], [6.665, 0.594, 10.687], [4.377, 3.445, 7.002], [8.325, 4.834, 6.782], [2.793, 5.748, 7.149], [3.972, 4.904, 6.37], [1.731, 2.239, 9.072], [9.006, 8.667, 5.762], [6.111, 8.829, 13.993], [3.088, 7.102, 12.948], [6.05, 4.673, 9.01], [9.128, 8.734, 13.601], [5.438, 9.182, 6.838], [8.047, 7.608, 6.559], [8.058, 1.578, 7.205], [3.623, 1.248, 13.146], [4.024, 7.993, 10.664], [2.16, 9.079, 7.971], [0.265, 2.458, 7.01], [9.608, 6.411, 8.793], [4.755, 3.789, 8.562], [6.921, 3.602, 9.95], [1.084, 5.693, 12.044], [0.812, 9.915, 11.571], [3.973, 8.956, 6.163], [9.303, 4.688, 12.659], [6.451, 1.424, 7.082], [9.314, 9.727, 14.917], [3.142, 4.463, 13.305], [10.213, 9.863, 7.641], [10.284, 4.991, 11.415], [0.194, 3.569, 10.736], [1.187, 9.284, 5.563], [5.63, 6.073, 9.671], [3.921, 1.589, 11.612], [9.506, 5.06, 7.895], [9.543, 5.957, 10.341], [2.697, 5.642, 12.344], [5.422, 9.258, 8.481], [1.712, 4.614, 7.62], [3.032, 2.526, 6.888], [6.487, 8.022, 6.432], [5.645, 2.652, 6.37], [4.079, 6.552, 9.902], [9.346, 2.083, 6.344], [3.34, 6.514, 8.461], [2.411, 8.58, 6.435], [6.914, 4.845, 7.629], [7.549, 8.858, 13.201], [8.411, 7.38, 8.168], [0.552, 9.367, 10.098], [10.129, 9.381, 12.508], [1.219, 2.342, 10.589], [0.404, 7.352, 8.564], [8.251, 6.157, 5.845], [1.647, 2.975, 7.643], [6.047, 0.08, 6.279], [3.568, 8.445, 12.183], [5.942, 1.275, 8.615], [6.662, 2.283, 10.963], [10.173, 9.781, 6.02], [5.504, 0.077, 9.587], [8.738, 3.546, 5.86], [4.112, 0.406, 10.443], [0.667, 8.96, 8.585], [5.14, 2.599, 11.421], [2.278, 9.453, 12.095], [4.854, 9.066, 12.969], [3.18, 5.005, 16.823], [2.091, 4.434, 21.868], [9.088, 4.427, 21.874], [0.34, 0.292, 21.577], [0.345, 7.017, 22.97], [6.907, 5.569, 18.246], [8.989, 9.729, 19.724], [7.343, 5.542, 21.59], [0.307, 10.445, 19.031], [7.343, 0.293, 21.583], [5.594, 5.873, 23.401], [0.324, 3.014, 21.386], [3.841, 1.764, 22.969], [8.921, 4.163, 19.8], [2.09, 0.624, 23.386], [5.908, 1.863, 19.456], [5.588, 3.062, 23.354], [1.93, 9.462, 19.819], [2.1, 8.317, 23.333], [3.859, 8.266, 21.381], [0.336, 1.765, 22.968], [5.766, 4.933, 16.479], [3.85, 7.019, 22.969], [3.948, 0.446, 17.298], [9.095, 8.314, 23.346], [8.504, 3.531, 14.854], [2.096, 5.877, 23.392], [2.083, 3.064, 23.336], [5.595, 9.679, 21.865], [1.317, 7.408, 19.594], [9.091, 0.619, 23.394], [3.844, 0.293, 21.575], [5.6, 8.315, 23.344], [7.806, 2.425, 19.421], [7.107, 8.765, 18.9], [5.594, 4.428, 21.877], [5.465, 9.788, 19.748], [2.221, 1.701, 17.048], [2.111, 4.272, 19.81], [9.603, 7.06, 17.46], [5.586, 0.619, 23.392], [1.05, 1.454, 14.814], [3.908, 2.923, 18.038], [7.339, 1.765, 22.976], [1.998, 1.423, 19.033], [9.09, 9.678, 21.867], [8.613, 1.195, 16.143], [9.098, 5.872, 23.398], [3.849, 3.014, 21.388], [6.283, 10.083, 15.099], [3.847, 5.541, 21.584], [2.324, 2.702, 13.837], [0.276, 5.822, 18.74], [5.6, 4.786, 19.557], [8.375, 8.666, 17.138], [9.082, 3.062, 23.352], [7.337, 3.012, 21.391], [2.093, 9.683, 21.861], [3.019, 6.798, 19.027], [0.341, 5.54, 21.584], [3.678, 4.979, 18.822], [7.681, 3.462, 17.721], [0.3, 3.643, 19.192], [0.623, 0.358, 17.061], [6.734, 10.432, 17.542], [9.719, 1.788, 19.097], [4.238, 0.957, 19.364], [0.374, 8.433, 18.186], [0.339, 8.264, 21.384], [7.347, 7.019, 22.976], [9.639, 5.361, 14.684], [7.349, 8.263, 21.386], [8.305, 6.822, 18.967], [7.647, 2.692, 16.142], [5.979, 7.289, 18.162], [5.488, 0.553, 16.456], [9.51, 7.221, 13.944], [6.861, 5.162, 13.73], [1.547, 4.769, 16.226], [5.899, 2.246, 16.031], [7.808, 3.837, 13.218], [4.591, 3.562, 16.463], [7.87, 10.024, 16.178], [5.94, 7.523, 14.878], [8.169, 5.984, 16.202], [7.638, 2.475, 12.211], [0.904, 4.211, 14.639], [0.983, 3.394, 17.276], [0.36, 6.087, 16.144], [10.219, 0.658, 15.569], [3.305, 2.717, 15.53], [6.55, 5.95, 15.223]]}, "run_times": ["melt and quench of 2 cells with the learned potential PET-MAD, 64 runs (164 atoms): 2,243 to 5,578 s each on 4 vCPUs (AMD EPYC, Intel Xeon).", "r²SCAN relaxation, 128 runs (164 atoms): 92 to 671 s each on 16 vCPUs (AMD EPYC, Intel Xeon).", "HSE06 single point, 4 runs (164 atoms): 344 to 856 s each on 16 vCPUs (AMD EPYC, Intel Xeon)."]}